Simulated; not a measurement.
{"formula": "VN", "space_group": "Fm-3m", "property": "sound speeds, the Debye temperature, and rough estimates of the thermal conductivity", "method": {"name": "Christoffel's equation for sound, starting from the crystal as relaxed in BEEF-vdW", "program": "VASP 6.6.1", "run_in": "BEEF-vdW", "by_quantity": ["Debye temperature, longitudinal speed of sound, transverse speed of sound: BEEF-vdW, from the elastic constants"], "in_general": "The elastic constants, from strained cells in the ground state's own method, give the speeds and the Debye temperature. Cahill's model gives the conductivity of a glass, and Slack's formula a rough one for the crystal, with no scattering calculated and the anharmonicity guessed from Poisson's ratio. In our test on 51 measured crystals, with r²SCAN's elastic constants, Slack's was typically off by a factor of 2.6, either way. The ground state's own program gives the stresses. Our own scripts fit the elastic constants to them, and apply the published formulas."}, "structure": {"cell": {"a": 4.136}, "sites": [["V", "4a", 0, 0, 0], ["N", "4b", 0.5, 0.5, 0.5]], "relaxed_in": "BEEF-vdW", "starting_structure": "a measured one from the Crystallography Open Database"}, "values": {"longitudinal_sound_speed_of_a_polycrystal_in_km/s": 8.72, "shear_sound_speed_of_a_polycrystal_in_km/s": 4.87, "Debye_mean_of_the_sound_speeds_in_km/s": 5.4, "highest_sound_speed_in_any_direction_in_km/s": 9.3, "lowest_sound_speed_in_any_direction_in_km/s": 4.43, "acoustic_impedance_of_a_polycrystal_in_MRayl": 53.2, "Debye_temperature_from_the_elastic_constants_in_K": 777, "least_lattice_thermal_conductivity_at_300_K_by_Cahill's_model_in_W/(m_K)": 1.65, "lattice_thermal_conductivity_at_300_K_by_Slack's_formula_in_W/(m_K)": null}, "notes_on_the_results": {"notes": ["Sound, from the elastic constants by VASP's BEEF-vdW: in a polycrystal 8.72 km/s lengthwise and 4.87 in shear, from a bulk modulus of 270 GPa, a shear modulus of 145 GPa and a density of 6.10 g/cm³. Its acoustic impedance is 53.2 MRayl.", "The three waves' speeds in km/s are 9.30, 4.43 and 4.43 along a. Over all directions they range from 4.43 to 9.30.", "Debye temperature: 777 K, from a mean speed of 5.40 km/s, which is over the single crystal's directions and weights the slowest waves most.", "Cahill's model gives 1.65 W/(m K) at 300 K for the conductivity that its lattice would have as a glass, which is roughly the least that it could have.", "In BEEF-vdW it is a metal, whose electrons carry and scatter heat, so Slack's estimate is left out."]}, "run_times": {"this_calculation": ["The learned potential PET-OMat, finite-difference Hessian to precondition DFT's relaxation, 6 runs (4 atoms): 1 s each on 4 vCPUs (AMD EPYC), summing to 6 s.", "VASP, BEEF-vdW relaxation in a fixed cell for the elastic constants, 6 runs (4 atoms, 11,250 k-points, spin-polarised, 1 step): 6.0 to 30 min each on 16 vCPUs, summing to 1.7 h.", "Together these used 27 vCPU-hours."]}}